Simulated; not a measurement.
{"material": "amorphous Zr₆₅Ta₂₉Hf₆ oxide", "family": "optical oxide films and glasses", "design": {"base": "Zr", "second": "Ta", "second_percent": 29, "third": "Hf", "third_percent": 6, "fourth": null, "fourth_percent": 0}, "nominal_atomic_percent": {"Hf": 1.91, "O": 68.2, "Ta": 9.22, "Zr": 20.67}, "method": "One cell of this glass, which learned potentials quenched from the melt and DFT then relaxed. One cell's values scatter about the glass's. Springs kept the hot anions from pairing. So fast a quench leaves more disorder than a real glass has, and the composition may really crystallise or unmix. VASP then calculated the cells in r²SCAN+rVV10 at one k-point, without spin. A cell counts as relaxed if no force is over 0.15 eV/Å. A learned potential proposes how the ions follow a strain or a field, and directions in which it slides are pinned. That can leave one cell's modulus a fifth too high. The moduli are Voigt's averages, an upper bound. Neighbours are counted within 1.32 times the cation's usual distance to its three nearest anions, and their means are over the cations. The mean bond length averages each kind of bond's median. The formation energy is from the elements' crystals and molecules, whose runs had their own cutoff and k-meshes, with no correction. The electrons' responses are plain r²SCAN's. The spectrum is of independent electrons on a finer mesh, with the empty bands raised by HSE06's shift. Tauc's line is fitted where α is 30,000 to 200,000 per cm, and no gap is given where it ends well below the cells' lowest transitions. The index is at 633 nm, from ε∞ in a finite field, with that spectrum's dispersion.", "check_against_measurements": {"summary": "Against measurements on dense films and bulk glasses of oxides and oxynitrides, this method's mean error, and its root-mean-square error in a change, were: density 1% low and 5% (45 cases); Young's modulus 18% low and 21% (29 cases); index 1% high and 3% (34 cases); dielectric constant κ 3% low and 37% (76 cases); Tauc gap 13% low and 23% (31 cases, and 1 with no value). Over amorphous materials of all sorts, they were 1% high and 2% for 50 bond lengths, and 1% high and 13% for 53 coordination numbers. No formation energy or thermal conductivity was compared.", "properties": {"density": {"bar": "met", "least_change_taken_as_resolved": "12%"}, "Young's modulus": {"bar": "missed, with an error in a change of 21% (23% among films), against a bar of 11% and 64% for predicting no change", "least_change_taken_as_resolved": "26%"}, "refractive index": {"bar": "missed, with an error in a change of 4.1% among films, against a bar of 3.5% and 19% for predicting no change", "least_change_taken_as_resolved": "7%"}, "dielectric constant κ": {"bar": "missed, with an error in a change of 37% (45% among films), against a bar of 15% and 90% for predicting no change", "least_change_taken_as_resolved": "57%"}, "Tauc gap": {"bar": "missed, with an error in a change of 23%, against a bar of 9% and 39% for predicting no change", "least_change_taken_as_resolved": "26%"}, "mean bond length": {"bar": "missed, with an error in a change of 2.7% among films, against a bar of 2% and 22% for predicting no change", "least_change_taken_as_resolved": "4%"}, "mean coordination number": {"bar": "missed, with an error in a change of 13% (15% among films), against a bar of 10% and 69% for predicting no change", "least_change_taken_as_resolved": "17%"}}}, "known_limit": "In the comparison with measurements, five of nine films with much La or Zr had a calculated κ of 1.6 to 1.8 times the measured one, though two of LaLuO₃ had a third too little. So a rise in κ that comes from adding either may not be real.", "atoms_in_the_cell": {"Hf": 2, "O": 71, "Ta": 10, "Zr": 21}, "density_g_per_cm3": 6.596, "youngs_modulus_gpa": 106.555, "mean_coordination": 6.515, "mean_bond_length_angstrom": 2.095, "formation_energy_ev_per_atom": -3.452, "static_dielectric_constant": 21.771, "refractive_index": 2.171, "tauc_gap_ev": 4.877, "bulk_modulus_gpa": 95.377, "shear_modulus_gpa": 40.552, "electronic_dielectric_constant": 4.539, "hse06_gap_between_levels_at_gamma_ev": 4.542, "failures": [], "structure_from_the_learned_potential": {"cubic_cell_side_angstrom": 10.977, "positions_angstrom": {"Hf": [[2.033, 6.019, 5.823], [7.556, 2.436, 0.288]], "O": [[0.117, 9.72, 8.325], [2.052, 9.415, 10.362], [4.033, 4.093, 9.763], [10.926, 2.358, 2.616], [2.624, 1.447, 3.355], [8.927, 10.852, 8.048], [9.351, 5.972, 4.825], [9.466, 5.594, 0.323], [1.228, 7.8, 2.184], [10.959, 5.203, 2.875], [5.538, 5.853, 9.091], [5.845, 7.462, 3.521], [7.085, 1.388, 9.615], [1.781, 1.461, 5.815], [3.296, 2.895, 7.306], [5.041, 10.745, 8.002], [1.559, 9.883, 4.302], [3.689, 7.92, 2.091], [4.815, 4.123, 4.941], [4.197, 9.513, 4.018], [3.009, 8.092, 5.669], [9.991, 6.223, 8.631], [3.774, 1.405, 9.475], [4.228, 0.721, 5.966], [1.559, 7.452, 7.598], [10.688, 10.824, 5.776], [8.352, 6.633, 2.609], [7.968, 7.181, 6.844], [6.605, 4.167, 0.044], [4.281, 10.571, 1.45], [6.067, 8.377, 6.024], [3.366, 2.515, 0.934], [8.957, 8.666, 4.172], [7.577, 7.243, 9.403], [1.611, 4.603, 0.393], [2.126, 4.012, 5.278], [0.988, 1.539, 10.939], [3.596, 6.719, 10.566], [7.333, 9.062, 1.304], [4.542, 8.17, 8.149], [6.166, 6.836, 0.76], [7.152, 0.787, 6.468], [3.069, 6.285, 3.973], [9.698, 8.311, 10.278], [0.848, 7.46, 4.766], [8.951, 0.651, 4.027], [8.346, 4.558, 6.88], [5.822, 5.712, 6.807], [6.857, 5.336, 4.371], [1.507, 1.414, 8.385], [5.123, 1.915, 3.698], [7.778, 2.795, 4.95], [8.472, 0.836, 1.479], [9.808, 8.401, 1.705], [5.86, 3.176, 7.299], [4.217, 5.112, 1.684], [1.055, 7.045, 10.594], [6.723, 10.488, 3.27], [10.143, 2.125, 7.591], [2.629, 10.018, 7.393], [7.114, 9.267, 8.32], [8.223, 3.212, 2.374], [10.236, 10.733, 10.761], [0.303, 5.09, 6.506], [3.221, 5.558, 7.357], [0.989, 3.884, 8.904], [6.042, 1.739, 1.456], [10.511, 2.621, 5.108], [10.165, 7.977, 6.689], [10.891, 10.741, 2.256], [9.538, 2.524, 10.773]], "Ta": [[4.176, 1.345, 2.042], [2.624, 8.364, 3.708], [6.299, 7.356, 7.962], [3.319, 0.87, 7.76], [9.628, 5.989, 6.813], [5.247, 5.438, 0.004], [10.441, 1.356, 1.056], [6.878, 0.187, 8.197], [6.756, 4.13, 5.898], [4.557, 4.465, 7.964]], "Zr": [[8.717, 9.985, 2.589], [2.689, 8.02, 9.122], [7.174, 1.573, 3.287], [10.324, 7.072, 3.237], [4.94, 5.644, 3.521], [7.538, 7.331, 4.659], [9.16, 8.623, 8.396], [8.273, 7.227, 0.589], [0.945, 3.052, 6.887], [0.026, 5.294, 10.164], [0.333, 9.017, 0.355], [9.722, 3.851, 3.567], [9.141, 1.157, 6.061], [2.372, 2.793, 10.125], [2.388, 6.317, 1.148], [5.487, 9.104, 2.233], [0.659, 0.828, 4.104], [4.437, 9.511, 6.132], [0.901, 9.093, 6.371], [3.514, 2.422, 5.01], [10.703, 0.604, 8.955]]}}, "structure_relaxed_by_dft": {"cubic_cell_side_angstrom": 10.952, "positions_angstrom": {"Hf": [[2.044, 6.023, 5.81], [7.565, 2.47, 0.276]], "O": [[0.109, 9.691, 8.302], [2.054, 9.321, 10.31], [4.038, 4.07, 9.75], [10.919, 2.361, 2.607], [2.636, 1.436, 3.335], [8.896, 10.825, 8.013], [9.364, 5.933, 4.817], [9.346, 5.529, 0.322], [1.229, 7.819, 2.213], [0.027, 5.233, 2.816], [5.491, 5.861, 9.091], [5.835, 7.483, 3.545], [7.085, 1.397, 9.594], [1.79, 1.481, 5.787], [3.284, 2.911, 7.291], [5.029, 10.717, 7.939], [1.56, 9.87, 4.291], [3.693, 7.869, 2.088], [4.804, 4.155, 4.927], [4.183, 9.533, 3.981], [3.064, 8.03, 5.63], [9.988, 6.19, 8.637], [3.774, 1.391, 9.438], [4.235, 0.752, 5.93], [1.55, 7.449, 7.553], [10.671, 10.82, 5.771], [8.337, 6.627, 2.64], [7.943, 7.152, 6.849], [6.578, 4.17, 0.04], [4.282, 10.533, 1.399], [6.059, 8.365, 6.036], [3.376, 2.501, 0.926], [8.948, 8.677, 4.172], [7.552, 7.211, 9.401], [1.573, 4.518, 0.42], [2.135, 4.026, 5.266], [0.999, 1.503, 10.89], [3.521, 6.612, 10.593], [7.325, 9.061, 1.27], [4.504, 8.149, 8.148], [6.121, 6.824, 0.806], [7.13, 0.789, 6.43], [3.014, 6.256, 3.908], [9.668, 8.287, 10.264], [0.851, 7.461, 4.779], [8.937, 0.654, 4.005], [8.333, 4.553, 6.888], [5.808, 5.692, 6.818], [6.848, 5.357, 4.391], [1.502, 1.404, 8.337], [5.128, 1.94, 3.677], [7.78, 2.81, 4.919], [8.471, 0.854, 1.45], [9.781, 8.375, 1.703], [5.845, 3.153, 7.268], [4.186, 5.063, 1.704], [0.991, 6.959, 10.659], [6.708, 10.474, 3.234], [10.113, 2.125, 7.576], [2.615, 10.022, 7.29], [7.083, 9.246, 8.345], [8.227, 3.218, 2.358], [10.214, 10.702, 10.736], [0.328, 5.091, 6.512], [3.204, 5.575, 7.377], [0.983, 3.866, 8.884], [6.05, 1.749, 1.436], [10.481, 2.643, 5.097], [10.12, 7.958, 6.672], [10.881, 10.718, 2.244], [9.555, 2.566, 10.737]], "Ta": [[4.189, 1.326, 2.023], [2.631, 8.346, 3.697], [6.267, 7.344, 7.963], [3.311, 0.873, 7.714], [9.624, 5.991, 6.813], [5.194, 5.422, 0.024], [10.43, 1.354, 1.049], [6.865, 0.193, 8.174], [6.763, 4.122, 5.894], [4.544, 4.452, 7.946]], "Zr": [[8.699, 9.973, 2.567], [2.686, 7.886, 9.121], [7.161, 1.576, 3.268], [10.313, 7.084, 3.247], [4.934, 5.658, 3.509], [7.537, 7.336, 4.663], [9.12, 8.597, 8.392], [8.235, 7.201, 0.59], [0.932, 3.066, 6.867], [10.917, 5.195, 10.185], [0.345, 8.979, 0.362], [9.723, 3.871, 3.545], [9.115, 1.166, 6.038], [2.371, 2.777, 10.096], [2.31, 6.214, 1.24], [5.474, 9.062, 2.19], [0.677, 0.827, 4.093], [4.437, 9.508, 6.096], [0.883, 9.089, 6.351], [3.518, 2.444, 4.982], [10.685, 0.601, 8.929]]}}, "run_times": ["melt and quench on the learned potential PET-MAD-S 1.6 (with VASP's single points, to correct its pressure), 6 runs (97 to 104 atoms): 7,849 to 9,278 s each on 4 vCPUs (AMD EPYC).", "r²SCAN+rVV10 relaxation in VASP, 6 runs (97 to 104 atoms): 312 to 1,678 s each on 16 vCPUs (AMD EPYC, Intel Xeon).", "r²SCAN response to a field in VASP, 4 runs (97 to 104 atoms): 1,474 to 3,761 s each on 16 vCPUs (AMD EPYC, Intel Xeon).", "r²SCAN+rVV10 force constants in VASP, 4 runs (97 to 104 atoms): 663 to 770 s each on 16 vCPUs (AMD EPYC, Intel Xeon).", "r²SCAN+rVV10 elastic constants in VASP, 6 runs (97 to 104 atoms): 967 to 1,354 s each on 16 vCPUs (AMD EPYC).", "HSE06 levels in VASP, 4 runs (97 to 104 atoms): 345 to 546 s each on 16 vCPUs (AMD EPYC, Intel Xeon).", "r²SCAN optical spectrum in VASP, 4 runs (97 to 104 atoms): 889 to 1,229 s each on 16 vCPUs (AMD EPYC)."]}